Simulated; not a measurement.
{"formula": "NiRh2Te4", "space_group": "C2/m", "property": "plasma frequency and Fermi velocity", "method": {"name": "r²SCAN", "program": "The DFT code and BoltzTraP2 26.3.1", "known_error": "In our tests on 28 metals, its plasma frequencies missed the measured ones by 13% in the median and were mostly too high, most of all in the magnets Fe and FeSn, at 1.7 and 2.6 times the measured."}, "notes": ["BoltzTraP2 interpolated the bands from 1385 irreducible k-points. The sums over the Fermi surface are at 300 K, without spin–orbit coupling. The plasma frequency is Drude's, unscreened. All electrons are taken to have one mean free path λ, which isn't calculated. Correlations that make electrons heavier are left out.", "These are the figures of the magnetic order that is given, and can change much with that order.", "The remaining notes are on the crystal's structure and ground state.", "r²SCAN can give a metal moments that are too large, or that the real one lacks, and can choose the wrong order."], "structure": {"cell": {"a": 12.881, "b": 3.994, "c": 6.917, "beta": 121.46}, "sites": [["Ni", "2a", 0, 0, 0], ["Rh", "4i", 0.2571, 0, 0.2691], ["Te", "4i", 0.1229, 0, 0.4561], ["Te", "4i", 0.371, 0, 0.0323]], "relaxed_in": "r²SCAN", "starting_structure": "a calculated one from the Alexandria database"}, "values": {"plasma_frequency_eV": 2.74, "rms_fermi_velocity_1e5_m_per_s": 4.56, "resistivity_times_mean_free_path_1e-16_ohm_m2": 32.6, "lowest_plasma_frequency_eV": 2.33, "highest_plasma_frequency_eV": 3.37, "resistivity_times_mean_free_path_along_best_axis_1e-16_ohm_m2": 22.1, "resistivity_times_mean_free_path_along_worst_axis_1e-16_ohm_m2": 46.3}, "ground_state": {"method": "r²SCAN", "program": "dft", "energy_above_hull_meV_per_atom": 55, "magnetic_order": "antiferromagnetic"}, "notes_on_the_results": {"notes": ["The plasma frequency is 3.37 eV along b, 2.41 normal to the bc plane and 2.33 along c, with a root mean square of 2.74. On their own k-mesh, these sums have 0.30 states per eV and atom at the Fermi level.", "The resistivity times λ is 22.1 × 10⁻¹⁶ Ω m² along b, 39.8 normal to the bc plane and 46.3 along c, with a harmonic mean of 32.6.", "The remaining notes are on the crystal's structure and ground state.", "The crystal lies 55 meV per atom above another structure of this formula, one built by analogy with a form of NiRh₂S₄, in space group Fd-3m."]}, "run_times": {"this_property": ["r²SCAN single point with band energies, 10 runs (14 atoms, 320 k-points, spin-polarised): from 45 s (bands at 198 k-points) to 93 s (bands at 320 k-points) on 16 vCPUs, summing to 12 min.", "BoltzTraP2, band interpolation and Boltzmann transport, 4 runs (14 atoms, 16 bands): from 4 s (82 irreducible k-points) to 10 s (1,385 irreducible k-points) on 4 vCPUs (Intel Xeon), summing to 24 s.", "Together these used 3.2 vCPU-hours."]}}